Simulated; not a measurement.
{"formula": "K2ThBr2Cl4", "space_group": "I4/mmm", "property": "Bader charges", "method": {"name": "r²SCAN+rVV10, with Bader's analysis of the density", "program": "our DFT code", "known_error": "In our tests on over 100 crystals, our DFT code's and VASP's mean charges of an element differed by 0.01 e in the median, and by about 0.3 e at most, in perchlorates, where our DFT code's match a calculation with all the electrons."}, "notes": ["A Bader charge is not an oxidation state: in a salt it's usually smaller, and in an alloy it also counts how the atoms share the space.", "Our own script averages the atoms' charges, and gives any maximum of the density on a bond between two like atoms of a non-metal or metalloid to those atoms.", "The values leave out spin–orbit coupling.", "The remaining notes are on the crystal's structure and ground state.", "The gap of a halide in r²SCAN+rVV10 is typically 25 to 35% too narrow, by our tests.", "With spin–orbit coupling a gap in r²SCAN+rVV10 is usually too narrow, so it needn't be nearer the real one than the gap without."], "values": {"mean_charges_e": {"K": 0.9, "Th": 2.52, "Br": -0.71, "Cl": -0.73}, "mean_basin_volumes_Å3": {"K": 25.1, "Th": 19.8, "Br": 40.9, "Cl": 35.1}}, "structure": {"cell": {"a": 7.312, "c": 10.942}, "sites": [["K", "4d", 0, 0.5, 0.25], ["Th", "2a", 0, 0, 0], ["Br", "4e", 0, 0, 0.26], ["Cl", "8h", 0.2568, 0.2568, 0]], "relaxed_in": "r²SCAN+rVV10", "starting_structure": "a calculated one from the Alexandria database"}, "ground_state": {"method": "r²SCAN+rVV10", "program": "our DFT code", "energy_above_hull_meV_per_atom": 82, "magnetic_order": "none"}, "run_times": {"this_property": ["Our DFT code, r²SCAN+rVV10 single point with Bader charges (9 atoms, 5×5×5 k-mesh): 30 s on 4 vCPUs (Intel Xeon)."]}}